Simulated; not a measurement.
{"formula": "RbTlCaBr6", "space_group": "P-31c", "property": "effective masses", "method": {"name": "r²SCAN+rVV10 without spin–orbit coupling or phonons, as the bare bands' conductivity masses, averaged over each edge's carriers at 300 K", "program": "The DFT code and BoltzTraP2 26.3.1", "known_error": "We have no test on bands as narrow as its holes', whose masses depend strongly on the functional, and whose real carriers often hop as small polarons, while in our tests the electrons' masses of 12 semiconductors were 8% off HSE06's."}, "notes": ["A carrier's mass is the harmonic mean over directions.", "The distance to the next band is the least at one k-point, among the states within 0.1 eV of the edge.", "A density-of-states mass gives the effective density of states at 300 K, and can lie under the conductivity mass where a band isn't parabolic.", "Spin–orbit coupling on its heavy atoms can change the masses markedly.", "Spin–orbit coupling splits a degenerate valence top, and can make the holes' density-of-states mass lighter.", "The remaining notes are on the crystal's structure and ground state.", "The gap of a halide in r²SCAN+rVV10 is typically 25 to 35% too narrow, by our tests.", "With spin–orbit coupling a gap in r²SCAN+rVV10 is usually too narrow, so it needn't be nearer the real one than the gap without."], "caution": "Some of these results are doubtful; see the notes after them.", "structure": {"cell": {"a": 7.332, "c": 14.294}, "sites": [["Rb", "2b", 0, 0, 0], ["Tl", "2c", "1/3", "2/3", 0.25], ["Ca", "2d", "2/3", "1/3", 0.25], ["Br", "12i", 0.0121, 0.3818, 0.1355]], "relaxed_in": "r²SCAN+rVV10", "starting_structure": "a calculated one from the Alexandria database"}, "values": {"electron_mass_mₑ": 1.3, "electron_masses_by_direction_mₑ": {"in the ab plane": 1.1, "along c": 2.3}, "electron_density_of_states_mass_mₑ": 1.2, "effective_density_of_conduction_states_at_300_K_per_cm3": 3.1e+19, "conduction_bottom_at": "Γ", "distance_to_the_next_conduction_band_eV": 0.0, "hole_mass_mₑ": 8.9, "hole_masses_by_direction_mₑ": {"in the ab plane": 8.8, "along c": 9.1}, "hole_density_of_states_mass_mₑ": 13, "effective_density_of_valence_states_at_300_K_per_cm3": 1.1e+21, "valence_top_at": "Γ", "distance_to_the_next_valence_band_eV": 0.0}, "ground_state": {"method": "r²SCAN+rVV10", "program": "dft", "energy_above_hull_meV_per_atom": 29, "magnetic_order": "none"}, "notes_on_the_results": {"notes": ["Two bands meet at the valence top, to within 5 meV.", "A check of the slopes at some points suggests that the interpolation makes the holes about 12% too heavy."]}, "run_times": {"this_property": ["r²SCAN+rVV10 single point with band energies, 5 runs (18 atoms, 32 k-points): from 8 s (bands at 17 k-points) to 55 s (bands at 320 k-points) on 16 vCPUs (Intel Xeon), summing to 2.9 min.", "BoltzTraP2, band interpolation and Boltzmann transport (18 atoms, 17 bands, 159 irreducible k-points): 6 s on 4 vCPUs (AMD EPYC).", "Together these used 47 vCPU-minutes."]}}